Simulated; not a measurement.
{"formula": "ReOF4", "space_group": "C2/c", "property": "orbital make-up of the electronic states", "method": {"name": "r²SCAN+rVV10, with Löwdin's projections of the states", "program": "our DFT code", "known_error": "In our tests on 61 crystals, our DFT code and VASP agreed within 0.05 eV on a centre and 1 point on a share nine times in ten, but another choice of orbitals often changes a share by 10 to 60% of itself, and typically moves a centre by 0.1 eV, or by 0.3 for an early metal's d and 0.7 for a metal's p."}, "notes": ["Our DFT code projects the states on free atoms' orbitals, made orthogonal by Löwdin's method, and our own script averages over energy, so counts and shares are approximate.", "A shell's centre is the mean energy of the middle 80% of its filled states, over all its element's atoms, and its marks are the means around their 10% and 90% points. Its count includes its share of the bonds, so a formally empty shell has one too.", "What a shell has below the lowest energy that is counted, as in the 2s bands of N, O and F, is left out, so its count can be short.", "Energies are from the valence-band top, and states are counted down to −12 eV. A shell may have gaps between its marks, so its centre is a mean and needn't be a level. Weight in a distant band can pull a mark far out, and the centre too.", "The shares of the highest filled and the lowest empty state are means over any states that are degenerate with them. Those within 0.3 eV can differ, since a flatter band nearby can outweigh that state.", "The rest of the states lies in shells that aren't named, such as most elements' outer s, or in no orbital, as between the atoms. Most metals' empty p shells aren't projected on, so their neighbours' counts and shares take in part of that weight.", "These states are calculated without spin–orbit coupling, which would split Re 5d.", "The remaining notes are on the crystal's structure and ground state.", "Without a U, the gap in r²SCAN+rVV10 of a compound with moments on an open d shell can be several times too narrow.", "With spin–orbit coupling a gap in r²SCAN+rVV10 is usually too narrow, so it needn't be nearer the real one than the gap without.", "The magnetic orders were compared without spin–orbit coupling, which is strong on Re, and can change which is lowest.", "r²SCAN+rVV10 can choose the wrong magnetic order, or give one to a crystal that really has none."], "caution": "The crystal's structure or ground state is in some doubt; see the notes after the results.", "structure": {"cell": {"a": 18.203, "b": 5.491, "c": 14.286, "beta": 113.59}, "sites": [["Re", "8f", 0.1102, 0.0867, 0.181], ["Re", "8f", 0.136, 0.4126, 0.8921], ["O", "8f", 0.1309, 0.1284, 0.6152], ["O", "8f", 0.1772, 0.375, 0.4782], ["F", "8f", 0.0015, 0.1453, 0.1084], ["F", "8f", 0.0373, 0.3544, 0.8973], ["F", "8f", 0.0794, 0.3862, 0.2739], ["F", "8f", 0.0794, 0.1123, 0.7715], ["F", "8f", 0.1306, 0.3662, 0.1231], ["F", "8f", 0.1724, 0.1302, 0.9676], ["F", "8f", 0.2096, 0.3591, 0.834], ["F", "8f", 0.2051, 0.1409, 0.2941]], "relaxed_in": "r²SCAN+rVV10", "starting_structure": "a measured one from the Crystallography Open Database"}, "values": {"filled_shells": {"Re 5d": {"electrons_per_atom": 3.9, "centre_eV": -6.23, "lower_mark_eV": -7.9, "upper_mark_eV": -0.5}, "O 2p": {"electrons_per_atom": 4.3, "centre_eV": -5.06, "lower_mark_eV": -7.2, "upper_mark_eV": -3.7}, "F 2p": {"electrons_per_atom": 5.5, "centre_eV": -5.09, "lower_mark_eV": -7.5, "upper_mark_eV": -3.7}}, "shares_within_0.3_eV_of_the_valence_band_top_percent": {"Re 5d": 61, "F 2p": 36, "the rest": 2}, "shares_within_0.3_eV_of_the_conduction_band_bottom_percent": {"Re 5d": 65, "F 2p": 21, "O 2p": 12, "the rest": 2}, "shares_of_the_highest_filled_state_percent": {"Re 5d": 61, "F 2p": 37, "the rest": 2}, "shares_of_the_lowest_empty_state_percent": {"Re 5d": 56, "O 2p": 30, "F 2p": 10, "the rest": 3}}, "ground_state": {"method": "r²SCAN+rVV10", "program": "our DFT code", "energy_above_hull_meV_per_atom": 0, "magnetic_order": "antiferromagnetic", "kind_of_order_is_decided_in_this_method": false}, "notes_on_the_results": {"notes": ["The remaining notes are on the crystal's structure and ground state.", "Its volume ends 8% smaller than in the measured structure from which it began. The calculation leaves out thermal and zero-point expansion.", "The magnetic order is undecided, since the lowest states are too close to rank with confidence.", "The ground state's band edges weren't searched for again with spin–orbit coupling, so its gap with that may be too wide."]}, "run_times": {"this_property": ["Our DFT code, r²SCAN+rVV10 single point with density of states (48 atoms, 5×5×5 k-mesh, 11×11×11 k-mesh for the density of states, spin-polarised): 34 min on 16 vCPUs (AMD EPYC)."]}}